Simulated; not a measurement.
{"material": "amorphous In₈₂Zn₁₂Si₆ oxide", "family": "amorphous oxide semiconductors", "design": {"base": "In", "second": "Si", "second_percent": 6, "third": "Zn", "third_percent": 12, "fourth": null, "fourth_percent": 0}, "nominal_atomic_percent": {"In": 33.2, "O": 59.51, "Si": 2.43, "Zn": 4.86}, "method": "The learned potential PET-MAD-S 1.6 cooled 6 melts of about 100 atoms (starting temperature 2800 to 3400 K) at 61 to 76 K/ps, with its pressure corrected to DFT's, to 45% of their starting temperature, and then to 300 K in a few ps. r²SCAN+rVV10 then relaxed each glass's atoms and volume at 0 K. Springs kept the hot anions from pairing. So fast a quench leaves more disorder than a real glass has, and the composition may really crystallise or unmix. VASP then calculated the cells in r²SCAN+rVV10 at one k-point, without spin. A cell counts as relaxed if no force is over 0.15 eV/Å. A learned potential proposes how the ions follow a strain or a field, and directions in which it slides are pinned. That can leave one cell's modulus a fifth too high. The moduli are Voigt's averages, an upper bound. Neighbours are counted within 1.32 times the cation's usual distance to its three nearest anions, and their means are over the cations. The mean bond length averages each kind of bond's median. The formation energy is from the elements' crystals and molecules, whose runs had their own cutoff and k-meshes, with no correction. The electrons' responses are plain r²SCAN's. ε∞ is from our DFT code, by perturbation theory on a 3×3×3 mesh, with the cells as VASP had relaxed them. The ions' part of κ is VASP's, with Born charges from a finite field at one k-point. The spectrum is VASP's, of independent electrons on a 3×3×3 mesh, with the empty bands raised by HSE06's shift. Tauc's line is fitted where α is 30,000 to 200,000 per cm, and no gap is given where it ends well below the cells' lowest transitions. The index is at 633 nm, from our DFT code's ε∞, with that spectrum's dispersion.", "check_against_measurements": {"summary": "Against measurements on dense films and bulk glasses of oxides and oxynitrides, this method's mean error, and its root-mean-square error in a change, were: density 1% low and 5% (45 cases); Young's modulus 18% low and 21% (29 cases); index 1% high and 3% (34 cases); dielectric constant κ 3% low and 37% (76 cases); Tauc gap 13% low and 23% (31 cases, and 1 with no value). Over amorphous materials of all sorts, they were 1% high and 2% for 50 bond lengths, and 1% high and 13% for 53 coordination numbers. No formation energy or thermal conductivity was compared. Those cases had ε∞ from VASP's finite field at one k-point, so the index and κ with our DFT code's ε∞ haven't been compared with measurements.", "properties": {"density": {"bar": "met", "least_change_taken_as_resolved": "12%"}, "Young's modulus": {"bar": "missed, with an error in a change of 21% (23% among films), against a bar of 11% and 64% for predicting no change", "least_change_taken_as_resolved": "26%"}, "refractive index": {"bar": "missed, with an error in a change of 4.1% among films, against a bar of 3.5% and 19% for predicting no change", "least_change_taken_as_resolved": "7%"}, "dielectric constant κ": {"bar": "missed, with an error in a change of 37% (45% among films), against a bar of 15% and 90% for predicting no change", "least_change_taken_as_resolved": "57%"}, "mean bond length": {"bar": "missed, with an error in a change of 2.7% among films, against a bar of 2% and 22% for predicting no change", "least_change_taken_as_resolved": "4%"}, "mean coordination number": {"bar": "missed, with an error in a change of 13% (15% among films), against a bar of 10% and 69% for predicting no change", "least_change_taken_as_resolved": "17%"}}}, "density_g_per_cm3": {"mean": 6.503, "standard_error": 0.051, "cells": 6}, "youngs_modulus_gpa": {"mean": 102.679, "standard_error": 4.148, "cells": 6}, "refractive_index": {"mean": 2.145, "standard_error": 0.011, "cells": 4}, "static_dielectric_constant": {"mean": 15.034, "standard_error": 0.39, "cells": 4}, "mean_coordination": {"mean": 5.388, "standard_error": 0.021, "cells": 6}, "mean_bond_length_angstrom": {"mean": 2.12, "standard_error": 0.004, "cells": 6}, "formation_energy_ev_per_atom": {"mean": -1.852, "standard_error": 0.007, "cells": 6}, "reuss_lower_bound_on_youngs_modulus_gpa": 90.904, "neighbours": {"In": {"O": {"number": 5.636, "median_distance_angstrom": 2.16}}, "O": {"In": {"number": 3.135, "median_distance_angstrom": 2.16}, "Si": {"number": 0.169, "median_distance_angstrom": 1.642}, "Zn": {"number": 0.36, "median_distance_angstrom": 1.996}}, "Si": {"O": {"number": 4.0, "median_distance_angstrom": 1.642}}, "Zn": {"O": {"number": 4.414, "median_distance_angstrom": 1.996}}}, "notes_on_the_results": {"remarks": ["HSE06's highest filled and lowest empty levels at Γ, which may be a defect's, lie 1.98, 2.28, 2.27, 2.15 eV apart in the cells. It puts the six levels on each side of the gap 1.09 eV further apart, on average, than r²SCAN does.", "No Tauc gap is given, since the fitted line ends below the cells' lowest transitions.", "The cells' own indices are 2.157, 2.135, 2.167, 2.120, and those cells' mean density is 6.483 g/cm³."]}, "run_times": ["r²SCAN response to a field in our DFT code, 4 runs (97 to 101 atoms): 27 to 41 s each on one H100."]}